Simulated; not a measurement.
{"material": "amorphous Sc₂Ti₂O₇ on AlGaAs₂", "family": "amorphous insulators on silicon, germanium and other cubic channels", "design": {"channel": "AlGaAs2", "host": "Ti", "guest": "Sc", "share": 0.5, "nitrogen": 0}, "what": "one cell of amorphous Sc₂Ti₂O₇", "formula": "Sc20Ti20O70", "method": "Quenched from the melt with the learned potential PET-MAD, which also gave the vibrations, and relaxed with its cell in r²SCAN (our DFT code). The gap with vibrations is from one snapshot, so its difference from the gap at rest is noisy. A gap is at Γ. It passes over one filled level for every 20 anions, and up to as many empty ones that are spread over fewer than ten atoms. The optical permittivity is from r²SCAN in VASP.", "check_against_measurements": {"summary": "This method failed its check, against internal photoemission from one group on 12 channels and photoemission from seven groups on silicon. Between channels, a change in the insulator's conduction edge over the channel's valence edge was 0.68 eV off (root mean square), where 0.5 was allowed and predicting no change gives 0.70. A change of insulator was 0.69 eV off for electrons, against 0.64, and 0.87 for holes, against 0.92. Without silica, both were about twice as far off as predicting no change. Against internal photoemission, the conduction edges of insulators other than silica lay 0.5 eV too low on silicon, on average, and 0.5 eV too high on germanium. Barriers for holes were 0.7 eV too high on average, and Al₂O₃'s and HfO₂'s on silicon 0.9 to 2.3 eV too high. Nine of the alloy channels weren't compared, SiGe among them. The channel's gap, which the barrier for electrons subtracts, is unchecked, as are the density, the permittivity and the bonds.", "properties": {}}, "caveats": ["By our own rule, a cell is partly crystallised if its cations' strongest Bragg peak is over half a perfect crystal's. Glassy ones have 0.15 to 0.4 of it, and some lie between.", "The hybrid's gaps of these glasses can miss those of real films by about 2 eV either way. Silica's is 9.9 eV against a measured 8.9 (Afanas'ev and Stesmans, 2000)."], "quench_ps": 14.4, "partly_crystallised": false, "density_g_cm3": 3.399, "optical_permittivity_zz": 4.345, "gap_ev": {"r2scan": 3.468, "hse06": 4.679, "dielectric_dependent_pbe0": 5.257, "dielectric_dependent_pbe0_with_vibrations": 5.016}, "cations": {"Sc": {"anions_around": 6.1, "median_bond_angstrom": 2.121}, "Ti": {"anions_around": 5.05, "median_bond_angstrom": 1.892}}, "largest_force_left_ev_angstrom": 0.047, "structure_from_learned_potential": {"lattice_angstrom": [[11.331, 0.0, 0.0], [0.0, 11.331, 0.0], [0.0, 0.0, 11.331]], "sites_fractional": [["Ti", 0.0478, 0.0251, 0.6482], ["O", 0.9739, 0.4196, 0.9853], ["O", 0.2007, 0.6952, 0.777], ["Ti", 0.7272, 0.765, 0.5448], ["Sc", 0.8759, 0.1954, 0.8088], ["Ti", 0.4081, 0.4096, 0.7456], ["O", 0.6363, 0.8756, 0.9779], ["Sc", 0.9436, 0.6011, 0.9776], ["Sc", 0.712, 0.0167, 0.6839], ["O", 0.6536, 0.6275, 0.5077], ["Sc", 0.9166, 0.1057, 0.1294], ["O", 0.652, 0.843, 0.6645], ["O", 0.2991, 0.2695, 0.3818], ["Sc", 0.1401, 0.7696, 0.072], ["Sc", 0.1722, 0.2174, 0.7949], ["Sc", 0.1686, 0.5226, 0.8187], ["O", 0.0005, 0.7756, 0.9597], ["O", 0.314, 0.9194, 0.6816], ["Sc", 0.2344, 0.0704, 0.031], ["O", 0.5177, 0.3184, 0.8358], ["O", 0.5145, 0.6284, 0.0035], ["O", 0.4109, 0.8286, 0.8528], ["O", 0.8084, 0.0026, 0.8328], ["Ti", 0.986, 0.3938, 0.6147], ["O", 0.2346, 0.5259, 0.3685], ["O", 0.8485, 0.9482, 0.0581], ["Sc", 0.5772, 0.6804, 0.3369], ["O", 0.1512, 0.358, 0.2204], ["O", 0.7845, 0.5311, 0.0144], ["O", 0.8399, 0.22, 0.4027], ["O", 0.1795, 0.1175, 0.6414], ["O", 0.7871, 0.3532, 0.865], ["O", 0.5331, 0.0274, 0.7366], ["O", 0.1408, 0.7338, 0.5255], ["Ti", 0.9575, 0.7368, 0.2523], ["Ti", 0.3667, 0.5655, 0.0115], ["O", 0.6698, 0.3403, 0.1123], ["O", 0.8932, 0.088, 0.6177], ["O", 0.195, 0.9071, 0.948], ["O", 0.577, 0.1166, 0.9591], ["Sc", 0.3467, 0.0655, 0.584], ["O", 0.6811, 0.0493, 0.1545], ["O", 0.9985, 0.5885, 0.8101], ["O", 0.7015, 0.0571, 0.4996], ["Ti", 0.1048, 0.3695, 0.0606], ["Ti", 0.8111, 0.3545, 0.0269], ["O", 0.4083, 0.9842, 0.0654], ["O", 0.0405, 0.3387, 0.4808], ["Ti", 0.476, 0.1566, 0.8242], ["O", 0.1004, 0.8333, 0.2328], ["Sc", 0.6701, 0.6355, 0.0908], ["O", 0.0433, 0.9757, 0.4901], ["O", 0.0711, 0.8858, 0.7369], ["Sc", 0.7333, 0.88, 0.2064], ["O", 0.0057, 0.1072, 0.2976], ["O", 0.3093, 0.7095, 0.0574], ["Ti", 0.5227, 0.0857, 0.121], ["O", 0.8083, 0.7195, 0.1803], ["O", 0.8251, 0.3723, 0.6109], ["O", 0.4489, 0.7101, 0.656], ["O", 0.0172, 0.3084, 0.7451], ["O", 0.4717, 0.135, 0.4575], ["O", 0.9783, 0.6357, 0.3726], ["Sc", 0.6721, 0.3729, 0.7383], ["O", 0.3851, 0.4572, 0.5822], ["O", 0.577, 0.7769, 0.1823], ["O", 0.3278, 0.1287, 0.8726], ["O", 0.2737, 0.0273, 0.4236], ["O", 0.2418, 0.3747, 0.7544], ["Sc", 0.8882, 0.038, 0.4282], ["Ti", 0.4911, 0.5887, 0.5673], ["Ti", 0.3552, 0.1211, 0.3179], ["Ti", 0.5383, 0.3956, 0.1945], ["O", 0.3873, 0.4521, 0.1384], ["O", 0.1639, 0.2447, 0.9843], ["Sc", 0.9979, 0.2817, 0.32], ["Ti", 0.2455, 0.8427, 0.8067], ["O", 0.1888, 0.5001, 0.9984], ["Sc", 0.9874, 0.9452, 0.9193], ["O", 0.4557, 0.2164, 0.1836], ["Sc", 0.1303, 0.9807, 0.3283], ["O", 0.0284, 0.642, 0.1375], ["O", 0.4092, 0.2281, 0.6669], ["O", 0.6632, 0.8418, 0.3996], ["Sc", 0.4468, 0.3075, 0.4993], ["Ti", 0.7518, 0.2367, 0.5363], ["O", 0.0567, 0.0423, 0.0553], ["Sc", 0.4701, 0.8163, 0.0281], ["O", 0.0306, 0.0951, 0.8146], ["O", 0.9292, 0.2927, 0.1559], ["O", 0.7124, 0.1948, 0.7075], ["O", 0.0641, 0.5398, 0.6027], ["O", 0.4721, 0.9225, 0.5337], ["O", 0.3615, 0.5279, 0.8528], ["O", 0.5568, 0.4978, 0.7045], ["Ti", 0.7191, 0.0096, 0.9738], ["O", 0.2416, 0.0783, 0.211], ["O", 0.6219, 0.319, 0.5261], ["O", 0.8317, 0.177, 0.9856], ["Ti", 0.1146, 0.603, 0.4571], ["Ti", 0.2955, 0.408, 0.29], ["Sc", 0.031, 0.7133, 0.6804], ["O", 0.4417, 0.6397, 0.4238], ["O", 0.4721, 0.3943, 0.3395], ["O", 0.8739, 0.7609, 0.5939], ["Ti", 0.4766, 0.859, 0.7027], ["O", 0.4885, 0.0069, 0.2818], ["O", 0.6118, 0.54, 0.2259], ["O", 0.8795, 0.9002, 0.3091], ["Ti", 0.5615, 0.9907, 0.4282]]}, "structure_after_r2scan": {"lattice_angstrom": [[11.117, 0.034, 0.018], [0.034, 11.457, 0.195], [0.018, 0.195, 11.42]], "sites_fractional": [["Ti", 0.0485, 0.0219, 0.6607], ["O", 0.9598, 0.4137, 0.0278], ["O", 0.2128, 0.7026, 0.7595], ["Ti", 0.7263, 0.7733, 0.5502], ["Sc", 0.8769, 0.189, 0.8166], ["Ti", 0.4088, 0.3994, 0.7301], ["O", 0.6409, 0.8407, 0.9799], ["Sc", 0.9647, 0.602, 0.9697], ["Sc", 0.7094, 0.0284, 0.6878], ["O", 0.6643, 0.6334, 0.5138], ["Sc", 0.9129, 0.0866, 0.1599], ["O", 0.6593, 0.8554, 0.6724], ["O", 0.295, 0.2658, 0.3655], ["Sc", 0.1417, 0.7868, 0.0874], ["Sc", 0.1731, 0.2148, 0.7956], ["Sc", 0.1734, 0.5324, 0.7902], ["O", 0.0116, 0.7775, 0.9745], ["O", 0.3156, 0.9209, 0.6851], ["Sc", 0.2317, 0.0711, 0.043], ["O", 0.5177, 0.3172, 0.8362], ["O", 0.5161, 0.5941, 0.0356], ["O", 0.4194, 0.8223, 0.8523], ["O", 0.8009, 0.0092, 0.8418], ["Ti", 0.9817, 0.3933, 0.6064], ["O", 0.2435, 0.5153, 0.3479], ["O", 0.844, 0.9352, 0.0658], ["Sc", 0.6001, 0.6791, 0.3364], ["O", 0.1398, 0.353, 0.2042], ["O", 0.7932, 0.5927, 0.9809], ["O", 0.8662, 0.2432, 0.4425], ["O", 0.1805, 0.1176, 0.6464], ["O", 0.8034, 0.3447, 0.8803], ["O", 0.5246, 0.0349, 0.7248], ["O", 0.1435, 0.7019, 0.5076], ["Ti", 0.9687, 0.6944, 0.258], ["Ti", 0.3553, 0.5607, 0.9941], ["O", 0.6537, 0.3518, 0.094], ["O", 0.8919, 0.0847, 0.6398], ["O", 0.1975, 0.9131, 0.9498], ["O", 0.5709, 0.0987, 0.9493], ["Sc", 0.3519, 0.0723, 0.5881], ["O", 0.6658, 0.037, 0.1367], ["O", 0.0045, 0.6065, 0.8021], ["O", 0.7001, 0.0796, 0.5079], ["Ti", 0.1151, 0.3752, 0.0465], ["Ti", 0.8135, 0.3175, 0.0459], ["O", 0.4023, 0.9642, 0.0646], ["O", 0.0589, 0.3769, 0.4675], ["Ti", 0.4777, 0.1579, 0.8215], ["O", 0.073, 0.8214, 0.2555], ["Sc", 0.6883, 0.6681, 0.0795], ["O", 0.0341, 0.9686, 0.5075], ["O", 0.0688, 0.8813, 0.7441], ["Sc", 0.7284, 0.8897, 0.2251], ["O", 0.0265, 0.1172, 0.3202], ["O", 0.3033, 0.7066, 0.044], ["Ti", 0.5032, 0.0758, 0.1103], ["O", 0.8087, 0.7274, 0.219], ["O", 0.8142, 0.3934, 0.6194], ["O", 0.4586, 0.7172, 0.6429], ["O", 0.0124, 0.2979, 0.7306], ["O", 0.4681, 0.1433, 0.4524], ["O", 0.9842, 0.587, 0.3762], ["Sc", 0.6811, 0.3834, 0.7647], ["O", 0.3839, 0.4599, 0.5717], ["O", 0.5695, 0.7824, 0.19], ["O", 0.3285, 0.1287, 0.8711], ["O", 0.2705, 0.0291, 0.4353], ["O", 0.2433, 0.3721, 0.7572], ["Sc", 0.8901, 0.0653, 0.4479], ["Ti", 0.4985, 0.5899, 0.5642], ["Ti", 0.3471, 0.113, 0.313], ["Ti", 0.5435, 0.4482, 0.1585], ["O", 0.3619, 0.441, 0.1094], ["O", 0.1544, 0.2401, 0.9803], ["Sc", 0.0035, 0.2885, 0.3229], ["Ti", 0.2478, 0.8433, 0.8113], ["O", 0.172, 0.5101, 0.9704], ["Sc", 0.9884, 0.9455, 0.9319], ["O", 0.3932, 0.1836, 0.1505], ["Sc", 0.1276, 0.967, 0.351], ["O", 0.0456, 0.6306, 0.1405], ["O", 0.4122, 0.2401, 0.6573], ["O", 0.6706, 0.8505, 0.4066], ["Sc", 0.4424, 0.319, 0.4745], ["Ti", 0.7405, 0.2617, 0.5438], ["O", 0.0568, 0.0249, 0.0747], ["Sc", 0.4639, 0.8045, 0.0364], ["O", 0.0342, 0.0906, 0.8259], ["O", 0.8862, 0.2658, 0.19], ["O", 0.7063, 0.2115, 0.709], ["O", 0.0761, 0.526, 0.6215], ["O", 0.477, 0.9315, 0.5322], ["O", 0.3674, 0.5284, 0.841], ["O", 0.56, 0.4915, 0.6947], ["Ti", 0.7115, 0.9837, 0.9802], ["O", 0.2376, 0.0334, 0.2218], ["O", 0.6185, 0.3378, 0.4889], ["O", 0.8426, 0.1652, 0.0005], ["Ti", 0.1249, 0.5604, 0.4574], ["Ti", 0.2965, 0.3987, 0.2652], ["Sc", 0.0405, 0.7189, 0.6609], ["O", 0.4591, 0.6257, 0.414], ["O", 0.4694, 0.3937, 0.2973], ["O", 0.8798, 0.7652, 0.5788], ["Ti", 0.4801, 0.8589, 0.7022], ["O", 0.4922, 0.0175, 0.2821], ["O", 0.6423, 0.5511, 0.2232], ["O", 0.8389, 0.9933, 0.3019], ["Ti", 0.5662, 0.0071, 0.4313]]}, "run_times": ["r²SCAN and HSE06 on the channel's crystal in our DFT code (8 atoms): 41 s on 16 vCPUs (AMD EPYC).", "melt, quench and vibrations of the glass with PET-MAD, 6 runs (110 atoms): 2,311 to 3,301 s each on 4 vCPUs (AMD EPYC).", "r²SCAN relaxation of the glass in our DFT code, 6 runs (110 atoms): 186 to 826 s each on 16 vCPUs (AMD EPYC, Intel Xeon).", "levels of the glass in our DFT code, once with HSE06 and twice with dielectric-dependent PBE0, 6 runs (110 atoms): 238 to 871 s each on 16 vCPUs (AMD EPYC, Intel Xeon).", "melt and quench of the insulator on the channel with PET-MAD, 10 runs (232 atoms): 546 to 1,466 s each on 16 vCPUs (AMD EPYC, Intel Xeon).", "r²SCAN relaxation of the stack in our DFT code, 10 runs (232 atoms): 196 to 830 s each on 16 vCPUs (AMD EPYC, Intel Xeon)."]}